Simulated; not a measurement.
{"formula": "HfZrCoRh", "space_group": "F-43m", "property": "relaxed structure and formation energy", "method": {"name": "r²SCAN", "program": "dft", "known_error": "On magnetic metals in our tests, it missed measured formation enthalpies by 0.08 eV per atom and volumes by 2% on average. Its competing phases and elements may have used any of our builds. Put on one zero, their energies agreed within 0.13 meV per atom in nine of ten, but about one magnetic run in fifty ended in another state."}, "notes": ["A learned potential took the relaxation's first steps, and DFT finished it. No distortion of lower symmetry was looked for, except any that an order of spins or orbitals brings, so the crystal may be unstable against one.", "The values with spin–orbit coupling rest on a further run, with no atom moved and the spins started along c. All the others leave it out.", "The hull is built from a list of measured and predicted phases of these elements, in the same method. Most of those were relaxed by a learned potential and then loosely by DFT, which in a few left the potential's cell as it was.", "In our tests the cohesive energies of 22 transition metals missed by 0.4 eV per atom on average, and a compound carries its elements' errors in proportion.", "The states at the Fermi level are averaged over about 0.1 eV.", "Our list of phases has no other structure of this formula, so none was compared.", "r²SCAN puts the magnetic metals Cr, Fe and Co too low in energy beside many of their compounds, so one that has been made can seem unstable, most of all where that element is among its competing phases. In our tests, the formation energies of CoSb, Co₂P, Zr₂Co, HfCo₂, FeGe, FeSi and Cr₃Si lay about 0.1 to 0.2 eV per atom above measured ones, but those of Pt's alloys with Cr or Fe (CrPt₃, FePt, FePt₃ and Fe₃Pt) lay about as far below.", "r²SCAN can give a metal moments that are too large, or that the real one lacks, and can choose the wrong order."], "caution": "Some of these results are doubtful; see the notes after them.", "structure": {"cell": {"a": 6.475}, "sites": [["Hf", "4a", 0, 0, 0], ["Zr", "4b", 0.5, 0.5, 0.5], ["Co", "4c", 0.25, 0.25, 0.25], ["Rh", "4d", 0.75, 0.75, 0.75]], "relaxed_in": "r²SCAN", "before_relaxation": {"source": "a calculated one from the Alexandria database", "space_group": "F-43m", "cell": {"a": 6.474}, "sites": [["Hf", "4a", 0, 0, 0], ["Zr", "4b", 0.5, 0.5, 0.5], ["Co", "4c", 0.25, 0.25, 0.25], ["Rh", "4d", 0.75, 0.75, 0.75]]}}, "values": {"formation_energy_eV_per_atom": -0.578, "energy_above_hull_meV_per_atom": 70, "cohesive_energy_eV_per_atom": 6.13, "band_gap_eV": 0.0, "states_at_fermi_level_per_eV_per_atom": 0.66, "unenhanced_sommerfeld_coefficient_mJ_per_K2_per_mol_of_atoms": 1.56, "density_g_per_cm3": 10.56, "volume_Å3_per_atom": 16.97, "magnetic_order": "ferromagnetic", "kind_of_order_is_decided_in_this_method": false, "net_moment_μB_per_formula_unit": 1.68, "formation_energy_with_spin_orbit_eV_per_atom": -0.582, "band_gap_with_spin_orbit_eV": 0.0, "states_at_fermi_level_with_spin_orbit_per_eV_per_atom": 0.66, "dimensions_of_bonding": 3, "is_polar": false, "nearest_neighbours_Å": {"Hf–Co": 2.8, "Hf–Rh": 2.8, "Zr–Co": 2.8}, "neighbours": {"Hf": "4 Co at 2.80 Å, 4 Rh at 2.80 Å and 6 Zr at 3.24 Å", "Zr": "4 Co at 2.80 Å, 4 Rh at 2.80 Å and 6 Hf at 3.24 Å", "Co": "4 Hf at 2.80 Å, 4 Zr at 2.80 Å and 6 Rh at 3.24 Å", "Rh": "4 Hf at 2.80 Å, 4 Zr at 2.80 Å and 6 Co at 3.24 Å"}, "lowest_mixture_of_other_formulas": [{"formula": "HfZr2Rh3", "space_group": "Immm", "share_of_atoms": 0.5, "formation_energy_eV_per_atom": -0.914, "structure_is_from": "Alexandria"}, {"formula": "HfCo", "space_group": "Pm-3m", "share_of_atoms": 0.333, "formation_energy_eV_per_atom": -0.412, "structure_is_from": "the Materials Project"}, {"formula": "ZrCo", "space_group": "Pm-3m", "share_of_atoms": 0.167, "formation_energy_eV_per_atom": -0.318, "structure_is_from": "the Materials Project"}], "energy_above_that_mixture_meV_per_atom": 70}, "notes_on_the_results": {"notes": ["The formation energy is relative to hcp Hf, ω-Zr (lower in r²SCAN than its usual form), ferromagnetic fcc Co (lower in r²SCAN than its usual form) and fcc Rh.", "The magnetic order is undecided, since the lowest states are too close to rank with confidence.", "A non-collinear magnetic order, of which none was calculated, is likely to be lower."]}, "run_times": {"relaxation_and_ground_state": ["The learned potential PET-OMat, first guess at the structure, which DFT may not use (4 atoms): 10 s on 4 vCPUs (AMD EPYC).", "r²SCAN single point, 7 runs: from 8 s (4 atoms, 8×8×8 k-mesh, spin-polarised, light settings) to 72 s (16 atoms, 128 k-points, spin-polarised, light settings) on 4 vCPUs (Intel Xeon), summing to 3.0 min.", "r²SCAN single point, 4 runs (spin-polarised): from 19 s (16 atoms, 128 k-points, light settings) to 70 s (16 atoms, 864 k-points) on 16 vCPUs (AMD EPYC), summing to 3.0 min.", "r²SCAN relaxation (4 atoms, 8×8×8 k-mesh, spin-polarised, 4 steps): 16 s on 4 vCPUs (AMD EPYC).", "r²SCAN relaxation, 4 runs (spin-polarised): from 16 s (4 atoms, 3,456 k-points, 4 steps) to 36 s (16 atoms, 147 k-points, 5 steps) on 16 vCPUs (AMD EPYC), summing to 95 s.", "r²SCAN single point (8 atoms, 864 k-points, spin-polarised): 82 s on 16 vCPUs (AMD EPYC).", "r²SCAN single point with band energies (4 atoms, 3,456 k-points, bands at 108 k-points, spin-polarised): 76 s on 4 vCPUs (Intel Xeon).", "r²SCAN single point with density of states (4 atoms, 2,000 k-points, spin-polarised): 34 s on 4 vCPUs (Intel Xeon).", "r²SCAN+SOC single point with density of states (4 atoms, 2,000 k-points): 44 s on 16 vCPUs (AMD EPYC).", "Together these used 2.1 vCPU-hours."]}}